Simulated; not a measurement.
{"formula": "CuMg2AlSe4", "space_group": "I-42m", "property": "electric field gradients and quadrupole couplings", "method": {"name": "r²SCAN", "program": "dft", "known_error": "In our tests on 74 crystals, 83 quadrupole couplings of various elements lay typically 10% from the measured ones, and within 25% four times in five, though small ones can be far off."}, "notes": ["The gradients are for atoms at rest. Vzz is the tensor's principal value of largest size. A coupling is the size of eQVzz/h, for the isotope's tabulated quadrupole moment Q (Stone, IAEA, INDC(NDS)-0833, 2021).", "The remaining notes are on the crystal's structure and ground state.", "r²SCAN puts Cu's and Ag's filled d levels too high, so such a compound's gap is typically 0.6 to 1.1 eV too narrow, and can close."], "structure": {"cell": {"a": 5.767, "c": 11.495}, "sites": [["Cu", "2a", 0, 0, 0], ["Mg", "4d", 0, 0.5, 0.25], ["Al", "2b", 0, 0, 0.5], ["Se", "8i", 0.2457, 0.2457, 0.3844]], "relaxed_in": "r²SCAN", "starting_structure": "a calculated one from the Alexandria database"}, "values": {"sites": {"Cu": {"Vzz_1e21_V_per_m2": 1.81, "asymmetry": 0.0, "Vzz_axis": "along c", "isotope": "63Cu", "quadrupole_coupling_size_MHz": 9.62, "highest_NQR_line_MHz": 4.81}, "Mg": {"Vzz_1e21_V_per_m2": -0.36, "asymmetry": 0.0, "isotope": "25Mg", "quadrupole_coupling_size_MHz": 1.74, "highest_NQR_line_MHz": 0.523}, "Al": {"Vzz_1e21_V_per_m2": 0.22, "asymmetry": 0.0, "isotope": "27Al", "quadrupole_coupling_size_MHz": 0.762, "highest_NQR_line_MHz": 0.229}, "Se": {"Vzz_1e21_V_per_m2": 11.5, "asymmetry": 0.41}}}, "ground_state": {"method": "r²SCAN", "program": "dft", "energy_above_hull_meV_per_atom": 18, "magnetic_order": "none"}, "notes_on_the_results": {"notes": ["By Löwdin's projections, Cu's d orbitals hold 9.88 electrons, and dxy + dx²−y² − (dxz + dyz)/2 − dz² is +0.01, with z along the axis of Vzz. These counts move charge from anions to cations, so they compare only between sites with like neighbours, and to about 0.03 electron. A positive imbalance makes Vzz more positive, but uneven p orbitals, which aren't counted, often outweigh it."]}, "run_times": {"this_property": ["r²SCAN single point with electric field gradients (8 atoms, 200 k-points): 8 s on 4 vCPUs (AMD EPYC).", "r²SCAN single point (8 atoms, 200 k-points): 8 s on 4 vCPUs (AMD EPYC).", "Together these used 64 vCPU-seconds."]}}